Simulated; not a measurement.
{"series": "Responses to fields and strains: AlN with 16 Zn on cation sites and 8 X on cation sites, in a cell of 48 formula units, stress-free", "what_changes": "the element X", "about": "These values are gathered from the members' own records, and the series may have further members that aren't given here. A pair of members is compared in the methods that have both. The methods disagree on it if two put it in opposite orders, each by more than any stated margin, and it's otherwise too close to tell if one is within that margin. Signs are counted likewise. A percentage is null where the mean size is within the margin. Agreement between methods doesn't show that they're right.", "quantities": [{"quantity": "the wurtzite phase's static permittivity along c", "methods_and_checks": ["DFT, for one domain at 0 K, from structures that the learned potential PET-MAD proposed. Each functional has its own relaxations. Against measurements, the static permittivity of stress-free cells in r²SCAN+rVV10 had errors of −35 to +15% (9 values) in AlN and its alloys."], "members": [{"member": "Ta", "note": "Its own record lists a doubt. The wurtzite phase's ions don't respond linearly to strains of ±0.5% in r²SCAN+rVV10, so its linear values may hold only for much smaller ones.", "r²SCAN+rVV10": 25.56, "r²SCAN": 14.95, "PBEsol": 20.88, "LDA": 18.82, "HSE06": 14.37}, {"member": "V", "note": "No value in r²SCAN+rVV10. Its gap is under 0.3 eV, so no response was calculated.", "HSE06": 14.48}]}, {"quantity": "the wurtzite phase's e33, in C/m²", "methods_and_checks": ["DFT, for one domain at 0 K, from structures that the learned potential PET-MAD proposed. Each functional has its own relaxations. Against measurements, the constants e of stress-free cells in r²SCAN+rVV10 had errors of −13 to +24% (14 values) in AlN and its alloys."], "members": [{"member": "Ta", "note": "Its own record lists a doubt. The wurtzite phase's ions don't respond linearly to strains of ±0.5% in r²SCAN+rVV10, so its linear values may hold only for much smaller ones.", "r²SCAN+rVV10": 3.0, "r²SCAN": 2.43, "PBEsol": 2.3, "LDA": 2.52, "HSE06": 2.28}, {"member": "V", "note": "No value in r²SCAN+rVV10. Its gap is under 0.3 eV, so no response was calculated.", "HSE06": 1.27}]}, {"quantity": "the wurtzite phase's d33 with its plane clamped, in pm/V", "methods_and_checks": ["DFT, for one domain at 0 K, from structures that the learned potential PET-MAD proposed. Each functional has its own relaxations. Against measurements, the constants d of stress-free cells in r²SCAN+rVV10 had errors of −22 to +28% (9 values) in AlN and its alloys."], "members": [{"member": "Ta", "note": "Its own record lists a doubt. The wurtzite phase's ions don't respond linearly to strains of ±0.5% in r²SCAN+rVV10, so its linear values may hold only for much smaller ones.", "r²SCAN+rVV10": 13.21, "r²SCAN": 11.94, "PBEsol": 10.74, "LDA": 11.52, "HSE06": 11.3}, {"member": "V", "note": "No value in r²SCAN+rVV10. Its gap is under 0.3 eV, so no response was calculated.", "HSE06": 4.81}]}, {"quantity": "the wurtzite phase's thickness coupling kt², in %", "methods_and_checks": ["DFT, for one domain at 0 K, from structures that the learned potential PET-MAD proposed. Each functional has its own relaxations. Against measurements, the coupling of stress-free cells in r²SCAN+rVV10 had errors of −4 to +94% (7 values) in AlN and its alloys."], "members": [{"member": "Ta", "note": "Its own record lists a doubt. The wurtzite phase's ions don't respond linearly to strains of ±0.5% in r²SCAN+rVV10, so its linear values may hold only for much smaller ones.", "r²SCAN+rVV10": 14.9, "r²SCAN": 18.0, "PBEsol": 11.8, "LDA": 14.9, "HSE06": 16.8}, {"member": "V", "note": "No value in r²SCAN+rVV10. Its gap is under 0.3 eV, so no response was calculated.", "HSE06": 4.5}]}, {"quantity": "the wurtzite phase's C33, in GPa", "methods_and_checks": ["DFT, for one domain at 0 K, from structures that the learned potential PET-MAD proposed. Each functional has its own relaxations. Against measurements, the stiffness of stress-free cells in r²SCAN+rVV10 had errors of −16 to +14% (19 values) in AlN and its alloys."], "members": [{"member": "Ta", "note": "Its own record lists a doubt. The wurtzite phase's ions don't respond linearly to strains of ±0.5% in r²SCAN+rVV10, so its linear values may hold only for much smaller ones.", "r²SCAN+rVV10": 227.0, "r²SCAN": 204.0, "PBEsol": 214.0, "LDA": 219.0, "HSE06": 202.0}, {"member": "V", "note": "No value in r²SCAN+rVV10. Its gap is under 0.3 eV, so no response was calculated.", "HSE06": 264.0}]}]}